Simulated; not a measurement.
{"formula": "Cd4TeSeS2", "space_group": "I-42m", "property": "piezoelectric response", "method": {"name": "r²SCAN+rVV10, from the Berry phases and stresses of strained cells, the Born charges and the vibrations at Γ, at 0 K, with the response to a field in r²SCAN", "program": "dft", "known_error": "In our tests of r²SCAN on three crystals like wurtzite, d₃₃ was 2 to 20% from the measured one, and a soft crystal's coefficients, or those whose electrons' and atoms' parts largely cancel, can be much further off."}, "notes": ["The coefficients are the independent ones of one domain, in Voigt's notation, with x along a and y in the plane of a and b. e is for a held strain, and d for a free crystal.", "The values leave out spin–orbit coupling.", "The remaining notes are on the crystal's structure and ground state.", "Without spin–orbit coupling, a narrow gap in r²SCAN+rVV10 of a compound of Sb, Te, Hg or Tl can be too wide as well as too narrow.", "With spin–orbit coupling a gap in r²SCAN+rVV10 is usually too narrow, so it needn't be nearer the real one than the gap without."], "caution": "Some of these results are doubtful; see the notes after them.", "structure": {"cell": {"a": 6.09, "c": 12.104}, "sites": [["Cd", "8i", 0.2392, 0.2392, 0.3644], ["Te", "2a", 0, 0, 0], ["Se", "2b", 0, 0, 0.5], ["S", "4d", 0, 0.5, 0.25]], "relaxed_in": "r²SCAN+rVV10", "starting_structure": "a calculated one from the Alexandria database"}, "values": {"largest_longitudinal_e_C_per_m2": 0.26, "largest_longitudinal_d_pC_per_N": 6.1, "largest_shear_d_pC_per_N": 10.7, "size_of_hydrostatic_d_pC_per_N": 0.0, "largest_longitudinal_g_mV_m_per_N": 67.9, "largest_thickness_coupling_k2_percent": 0.9, "largest_shear_thickness_coupling_k2_percent": 2.7, "largest_clamped_film_e31f_C_per_m2": 0.26, "largest_harvesting_figure_GPa": 0.8, "e_C_per_m2": {"e14": 0.22, "e36": 0.23}, "d_pC_per_N": {"d14": 10.7, "d36": 10.1}, "elastic_constants_GPa": {"C11": 66.6, "C12": 49.7, "C13": 49.3, "C33": 64.5, "C44": 20.8, "C66": 22.6}}, "ground_state": {"method": "r²SCAN+rVV10", "program": "dft", "energy_above_hull_meV_per_atom": 24, "magnetic_order": "none"}, "notes_on_the_results": {"notes": ["The longitudinal e is largest in size along (x, y, z) = (0.58, 0.58, 0.58), at +0.26 C/m². Of that, −0.72 comes from the electrons with the atoms held, and +0.98 from the atoms' shifts.", "A plate's most nearly longitudinal thickness vibration has a coupling k² of up to 0.9%, with the plate's normal along (x, y, z) = (0.57, 0.57, 0.58). Along it, the static permittivity with the cell held is 9.8, and the stiffness against stretching is 83 GPa. A shear thickness vibration's k² is up to 2.7%, with the normal along the lattice's [110]. Its motion is along (x, y, z) = (0.00, 0.00, 1.00), with an e of 0.22 C/m² in size and a stiffness at zero field of 20.8 GPa. The static permittivity along that normal is 9.8.", "In a film that its substrate holds in the plane, the transverse coefficient e₃₁,f, which is the charge on its faces for a stretch in the plane, is up to 0.26 C/m² in size, with the film's normal along (x, y, z) = (0.58, 0.58, 0.57). With that normal, e₃₁,f is −0.26 C/m² for a stretch along (x, y, z) = (0.71, −0.71, 0.00), against −0.25 for one across that. Of the −0.26, +0.71 comes from the electrons with the atoms held, and −0.97 from the atoms' shifts. The harvesting figure e₃₁,f²/ε is up to 0.8 GPa, with the normal along (x, y, z) = (0.58, 0.58, 0.57), where the film's relative permittivity is 9.9.", "In size, the largest longitudinal d is 6.1 pC/N, along (x, y, z) = (0.58, 0.58, 0.58). The largest voltage coefficient g of a plate with electrodes on its faces, which is d over the free crystal's permittivity, both along its normal, is 67.9 mV m/N, along (x, y, z) = (0.58, 0.58, 0.58). The largest shear coefficient of any cut is 10.7 pC/N in size, with the field along a, and the shear in the plane normal to the field. The crystal isn't polar, so an equal pressure on all sides gives no polarisation.", "The electrons' and the atoms' parts largely cancel, so e and the figures that follow from it are rough."]}, "run_times": {"this_property": ["r²SCAN+rVV10 finite-difference Γ-point phonons with their ground state (8 atoms, 5×5×5 k-mesh): 68 s on 16 vCPUs (AMD EPYC).", "r²SCAN DFPT permittivity and Born charges with their ground state (8 atoms, 5×5×5 k-mesh, 8×8×8 k-mesh for the density and further k-points of its own for the field's response): 65 s on 16 vCPUs (AMD EPYC).", "r²SCAN+rVV10 single point with Berry-phase polarisation, 4 runs (8 atoms, 6×6×6 k-mesh): 64 s to 1.8 min each on 4 vCPUs (AMD EPYC), summing to 5.6 min.", "r²SCAN+rVV10 single point with Berry-phase polarisation (8 atoms, 6×6×6 k-mesh): 37 s on 16 vCPUs (AMD EPYC).", "Together these used 68 vCPU-minutes."]}}